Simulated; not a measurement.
{"material": "amorphous La₈₃Zr₁₇ oxide", "nominal_atomic_percent": {"La": 32.11, "O": 61.32, "Zr": 6.58}, "how_its_cells_were_made": "The learned potential PET-MAD-S 1.6 cooled 6 melts of about 100 atoms (starting temperature 3400 to 4200 K) at 75 to 92 K/ps, with its pressure corrected to DFT's, to 45% of their starting temperature, and then to 300 K in a few ps. VASP, in r²SCAN+rVV10 without spin, then relaxed each glass's atoms and volume at 0 K. Springs kept the hot anions from pairing. So fast a quench leaves more disorder than a real glass has, and the composition may really crystallise or unmix.", "cell": "Number 2 of 6. One cell's values scatter about the glass's.", "atoms_in_the_cell": {"La": 32, "O": 60, "Zr": 6}, "structure": {"method": "A learned potential's quench, last relaxed in r²SCAN+rVV10 by our DFT code.", "cubic_cell_side_angstrom": 11.538, "positions_angstrom": {"La": [[8.12, 7.86, 11.24], [1.14, 4.21, 7.39], [9.92, 6.21, 2.28], [10.36, 3.11, 0.1], [9.37, 9.87, 3.91], [5.76, 3.95, 5.78], [1.03, 8.47, 5.83], [5.49, 9.33, 8.89], [3.67, 11.21, 0.28], [1.67, 5.16, 0.08], [10.45, 10.42, 0.09], [6.39, 8.05, 5.32], [3.66, 6.41, 7.85], [2.83, 2.13, 5.16], [3.91, 2.88, 1.65], [10.66, 6.17, 9.34], [6.91, 0.28, 6.27], [2.98, 5.85, 4.0], [11.31, 0.63, 6.57], [9.21, 3.06, 5.03], [6.46, 5.46, 2.65], [4.71, 2.43, 8.71], [0.76, 0.79, 2.54], [3.86, 10.28, 3.98], [1.71, 8.78, 9.8], [0.96, 8.42, 2.04], [4.51, 7.4, 0.41], [9.72, 9.45, 8.08], [3.25, 11.07, 7.36], [7.51, 1.69, 2.39], [7.38, 0.4, 10.57], [1.17, 1.22, 9.86]], "O": [[9.63, 1.5, 9.89], [1.44, 10.2, 0.35], [1.82, 1.68, 7.53], [8.28, 10.77, 1.44], [5.65, 4.65, 8.13], [0.85, 5.82, 2.57], [8.5, 7.37, 8.99], [10.39, 2.96, 7.21], [4.31, 9.51, 1.81], [1.49, 3.2, 1.89], [7.5, 2.58, 6.73], [5.24, 6.11, 4.7], [8.2, 2.39, 0.4], [1.64, 4.11, 4.92], [11.47, 1.07, 0.41], [8.48, 8.61, 6.01], [6.48, 6.0, 10.46], [10.75, 10.16, 5.82], [2.17, 6.42, 6.13], [8.23, 5.33, 0.88], [3.13, 0.71, 2.71], [1.57, 6.03, 9.15], [5.13, 10.0, 6.24], [7.23, 3.59, 3.89], [8.85, 0.39, 7.56], [10.43, 5.08, 4.65], [8.61, 10.02, 10.1], [6.83, 2.58, 9.67], [10.81, 7.19, 7.08], [6.04, 9.6, 11.14], [10.13, 3.29, 2.55], [10.74, 7.83, 4.16], [2.66, 8.83, 7.54], [5.95, 7.39, 7.59], [2.48, 8.37, 3.86], [0.3, 10.85, 8.6], [0.16, 2.02, 4.49], [11.0, 5.51, 0.06], [8.71, 4.45, 9.41], [3.42, 1.99, 10.83], [8.07, 5.55, 6.53], [5.81, 0.43, 1.24], [0.6, 3.44, 9.86], [2.13, 7.42, 0.31], [8.53, 0.78, 4.38], [6.0, 3.65, 1.09], [5.82, 0.15, 8.65], [4.81, 1.53, 6.28], [10.92, 8.37, 9.98], [4.03, 7.81, 9.78], [8.13, 6.77, 3.89], [9.95, 8.24, 1.21], [3.25, 10.71, 9.64], [3.37, 3.91, 7.14], [2.09, 11.14, 5.33], [11.16, 10.39, 2.56], [6.48, 10.05, 3.77], [4.23, 3.52, 3.89], [3.89, 5.44, 1.6], [6.61, 7.85, 1.63]], "Zr": [[9.52, 6.75, 5.53], [7.2, 4.13, 11.09], [6.43, 9.93, 1.75], [7.21, 5.92, 8.34], [8.8, 2.48, 8.38], [0.33, 3.97, 3.42]]}}, "density": {"method": "The volume that VASP's r²SCAN+rVV10 gave after the learned potential's quench.", "known_error": "It was 4% from the measured density (root mean square) in 45 oxide glasses and dense films.", "g_per_cm3": 6.43}, "thermal_conductivity": {"method": "Calculated by the harmonic theory of Allen and Feldman, in r²SCAN+rVV10 without spin, by our plane-wave PAW DFT code. That relaxed the cell's atoms again at its volume, to 0.003 eV/Å, and found its force constants by perturbation theory, at 500 eV and Γ. They were interpolated to 4×4×4 wavevectors, with the long-ranged forces of the Born charges. A mode's diffusivity sums its couplings to the others by the heat flux, and we gave that sum's delta function a Gaussian's standard deviation of 0.82 meV, which is four spacings of the lower half of the modes. The modes have Bose–Einstein statistics, and the structure is frozen at every temperature. Anharmonicity, the long free paths of sound waves, any electrons' heat and a film's interfaces are left out.", "known_error": "It usually reads low, and it failed its check on films. For about 55 bulk oxide glasses at room temperature, it gave a median 0.8 of the measured value, and 0.65 to 1.1 for eight in ten. About a quarter of those were measured as diffusivities, which we multiplied by our own heat capacities. For 19 oxide and nitride films the median was 0.8 too, but that range was 0.5 to 1.6, and it predicted the changes between one laboratory's films no better than assuming none. In–Zn and In–Ga–Zn oxides read 0.45 to 0.75, and no oxide of Hf or Zr could be checked. Other temperatures are nearly unchecked, and the cold values can be much lower still, as Si₃N₄'s was at 100 K.", "cautions": ["Some of these results are doubtful; see the notes after them."], "at_300_k_w_per_m_k": 0.829, "along_x_y_and_z_at_300_k_w_per_m_k": [0.826, 0.801, 0.859], "by_temperature_w_per_m_k": {"100 K": 0.476, "150 K": 0.628, "200 K": 0.726, "250 K": 0.788, "300 K": 0.829, "400 K": 0.876, "500 K": 0.9, "600 K": 0.914}, "notes_on_the_results": {"cautions": ["In this cell, some interpolated modes away from Γ are imaginary, and are left out."]}}, "dielectric_response": {"method": "Perturbation theory in r²SCAN+rVV10 by our DFT code, on a shifted 2×2×2 mesh, with the ions' part from the harmonic modes at Γ. One soft mode can dominate that part in a cell.", "known_error": "These weren't themselves checked against measurements. In 356 oxide cells both constants were a median 2% above those of a method in VASP, whose static constant erred by about 25% against measured oxides. That one was 1.6 to 1.8 times too high for five of nine films with much La or Zr, and only 0.4 to 0.6 of the four highest measured constants, those of Nb₂O₅, SrTa₂O₆, LaLuO₃ and a bismuth borate.", "electronic_dielectric_constant": 4.58, "static_dielectric_constant": 34.9, "mean_born_charges_e": {"La": 4.14, "O": -2.72, "Zr": 5.08}}, "run_times": ["r²SCAN+rVV10 relaxation, perturbation theory with a field and Allen–Feldman sums in our DFT code (98 atoms): 803 s on 16 vCPUs (AMD EPYC)."]}